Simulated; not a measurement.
{"formula": "Cu3B7O13I", "space_group": "F-43c", "property": "magnetic ordering temperature, exchange couplings and magnons", "method": {"name": "r²SCAN+U (U = 3 eV on Cu) fit to collinear orders' energies, with a classical Monte Carlo", "program": "The DFT code and UppASD 6.0.2", "known_error": "Our tests had too few crystals with such spins to give its error."}, "notes": ["These values belong to the calculated collinear order, which may well not be the real one, and another order would have others.", "The couplings are from the energies of collinear orders, with the relaxed crystal held. 12 runs were made, in cells of up to 96 atoms. The k-meshes have 18 to 27 points.", "Without a U, this fit gave KCuF₃ five times its measured temperature, so with spins on Cu its temperatures may be far too high.", "The model leaves out anisotropy, which can hold a collinear order against a small gain.", "The Curie–Weiss temperature is much rougher than an ordering temperature, and can have the wrong sign where couplings compete.", "A coupling's neighbours are the number of such pairs that an atom of its first site has, on average.", "With the same couplings, quantum spins S would have mean-field and Curie–Weiss temperatures (S + 1)/S times as large as these classical ones.", "With a U the couplings and magnons may still be too strong. Classical spins order too low, which can hide that in the temperature.", "The values leave out spin–orbit coupling.", "The remaining notes are on the crystal's structure and ground state.", "In our tests on ten oxides and oxychlorides of divalent Cu, the gap in r²SCAN with a U missed measured ones by 0.4 eV on average, and was from 1.0 too narrow to 0.4 too wide.", "With spin–orbit coupling a gap in r²SCAN+U is usually too narrow, so it needn't be nearer the real one than the gap without.", "r²SCAN+U can choose the wrong magnetic order, or give one to a crystal that really has none."], "caution": "Some of these results are doubtful; see the notes after them.", "structure": {"cell": {"a": 12.014}, "sites": [["Cu", "24c", 0, 0.25, 0.25], ["B", "24d", 0.25, 0, 0], ["B", "32e", 0.0807, 0.0807, 0.0807], ["O", "8a", 0, 0, 0], ["O", "96h", 0.0176, 0.0984, 0.1801], ["I", "8b", 0.25, 0.25, 0.25]], "relaxed_in": "r²SCAN+U (U = 3 eV on Cu)", "starting_structure": "a measured one from the Crystallography Open Database"}, "values": {"neel_temperature_K": null, "mean_field_temperature_K": null, "curie_weiss_temperature_K": -19, "model_keeps_the_order": false, "magnon_bandwidth_meV": null, "mean_spins_with_what_they_induce_μB": {"Cu": 1.0}, "chief_couplings": [{"pair": "Cu–Cu", "distance_Å": 4.25, "neighbours": 8, "spins": "half opposed", "J_meV": 0.07}, {"pair": "Cu–Cu", "distance_Å": 6.01, "neighbours": 4, "spins": "opposed", "J_meV": -1.42}, {"pair": "Cu–Cu", "distance_Å": 6.01, "neighbours": 2, "spins": "opposed", "J_meV": 0.1}, {"pair": "Cu–Cu", "distance_Å": 7.36, "neighbours": 8, "spins": "half opposed", "J_meV": 0.01}, {"pair": "Cu–Cu", "distance_Å": 7.36, "neighbours": 8, "spins": "half opposed", "J_meV": 0.0}, {"pair": "Cu–Cu", "distance_Å": 8.5, "neighbours": 4, "spins": "parallel", "J_meV": -0.03}, {"pair": "Cu–Cu", "distance_Å": 8.5, "neighbours": 8, "spins": "parallel", "J_meV": 0.01}]}, "ground_state": {"method": "r²SCAN+U", "program": "dft", "energy_above_hull_meV_per_atom": 12, "magnetic_order": "antiferromagnetic"}, "notes_on_the_results": {"notes": ["They are fitted to E = −Σ J e·e over pairs of unit vectors, so a positive J favours parallel spins. There are 7 couplings, out to 8.5 Å, which take in those of longer bonds. The fit misses the energies by 0.00 meV per spin, where those energies span 5.6 meV per spin.", "All of one atom's couplings add up to: Cu +5.44 meV. In such a sum each counts as positive where it favours this order. In the model, parallel spins lie 5.1 meV per spin above this order, with the structure held.", "Cooled in UppASD, the model ends in a spiral or canted state, 0.11 meV per spin below this order. That gain is 4.0% of the cooled state's energy. In that state the Cu–Cu pairs at 6.01 Å that are opposed in this order have a mean cosine of −0.33, and the Cu–Cu pairs at 8.50 Å that are parallel in this order have a mean cosine of −0.33.", "In a classical Monte Carlo (UppASD) the cooled state orders at 13 K, against 22 K in mean field. Since that state isn't the collinear order that was calculated, neither of its temperatures is given as a value.", "The remaining notes are on the crystal's structure and ground state.", "In rougher runs, whose k-points may differ, another magnetic order lies only 1.8 meV per Cu above the one that is given, and has a gap in r²SCAN+U that is about 0.4 eV narrower.", "The ground state's band edges weren't searched for again with spin–orbit coupling, so its gap with that may be too wide."]}, "run_times": {"this_property": ["r²SCAN+U single point, 11 runs (spin-polarised): from 17 s (48 atoms, 3×3×3 k-mesh) to 1.8 min (96 atoms, 18 k-points) on 16 vCPUs (AMD EPYC), summing to 10 min.", "r²SCAN+U single point (48 atoms, 3×3×3 k-mesh, spin-polarised): 33 s on 4 vCPUs (AMD EPYC).", "UppASD, classical Heisenberg Monte Carlo temperature scan with the model's ground state (6 spins and 126 couplings per cell, supercells of some thousands of spins): 26 s on 16 vCPUs (AMD EPYC).", "Together these used 2.8 vCPU-hours."]}}